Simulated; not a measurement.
{"formula": "In(TeO3)F", "space_group": "P2_1/c", "property": "vacancy", "of": {"defect": "F vacancy", "charge": 0}, "method": {"name": "r²SCAN+rVV10 supercell, relaxed in a fixed cell", "program": "dft", "known_error": "In 25 pure metals the vacancy's energy was 0.3 eV from the measured one on average and up to 1.1 eV off, and five vacancies other than O's in compounds with a gap were 0.2 to 1.1 eV too low; no alloy or metallic compound was checked, and of magnetic compounds only two oxides, whose O vacancies were 0.3 and 0.9 eV too high."}, "notes": ["It is in a supercell of 96 atoms that repeats every 11.2 Å.", "In the compound the chemical potential of F is at most its element's, and wherever it is lower, the vacancy costs less by as much.", "Only the neutral defect was calculated, though in a crystal with a gap a charged one may cost less.", "The values leave out spin–orbit coupling.", "The remaining notes are on the crystal's structure and ground state.", "The gap in r²SCAN+rVV10 is typically 20 to 30% too narrow, by our tests."], "structure": {"cell": {"a": 8.135, "b": 5.359, "c": 7.87, "beta": 88.37}, "sites": [["In", "4e", 0.1379, 0.2276, 0.3238], ["Te", "4e", 0.2974, 0.706, 0.1359], ["O", "4e", 0.0988, 0.5994, 0.668], ["O", "4e", 0.161, 0.0766, 0.5695], ["O", "4e", 0.2707, 0.5656, 0.3576], ["F", "4e", 0.3777, 0.051, 0.2781]], "relaxed_in": "r²SCAN+rVV10", "starting_structure": "a measured one from the Crystallography Open Database"}, "values": {"formation_energy_with_its_atom_put_in_its_element_eV": 4.92, "the_same_with_no_atom_moved_eV": 5.14, "element_as": "F₂ molecules", "change_of_net_moment_muB": 1.0}, "ground_state": {"method": "r²SCAN+rVV10", "program": "dft", "energy_above_hull_meV_per_atom": 0, "magnetic_order": "none"}, "notes_on_the_results": {"notes": ["Relaxing moves the nearest atoms: 1 In by 0.08 Å outwards; 1 Te by 0.18 Å inwards; 1 O by 0.02 Å inwards.", "The crystal's gap in r²SCAN+rVV10 is 3.98 eV, and the vacancy leaves 1.0 electrons in it, about 2.3 eV above the valence band, and 1.0 empty states in it, about 3.4 eV above the valence band.", "A learned potential (PET-OMat) gave DFT its first guess, and found no other low minimum by pushing the atoms around this vacancy."]}, "run_times": {"this_property": ["The learned potential PET-OMat, relaxations of a supercell with a vacancy (95 atoms, 1 defect position): 98 s on 16 vCPUs (AMD EPYC).", "r²SCAN+rVV10 relaxation in a fixed cell, 3 runs (6 k-points): from 64 s (95 atoms, 7 steps) to 1.7 min (95 atoms, spin-polarised, 6 steps) on 16 vCPUs (Intel Xeon), summing to 3.9 min.", "r²SCAN+rVV10 single point, 5 runs: from 13 s (24 atoms, 64 k-points) to 2.4 min (95 atoms, 16 k-points, spin-polarised) on 16 vCPUs (Intel Xeon), summing to 6.0 min.", "r²SCAN+rVV10 single point (24 atoms, 24 k-points): 6 s on 4 vCPUs (AMD EPYC).", "Together these used 3.1 vCPU-hours.", "Its runs, timed or not, include those on the perfect crystal, but not any shared ones behind its element's energy."]}}